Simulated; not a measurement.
{"formula": "TiRuGe", "space_group": "Ima2", "property": "Seebeck coefficient against doping and temperature", "of": {"carriers": "holes"}, "method": {"name": "Boltzmann equation at a constant relaxation time, on r²SCAN's bands with spin–orbit coupling", "program": "The DFT code and BoltzTraP2 26.3.1", "known_error": "In our tests on six undoped semimetals at 300 K, it had the wrong sign in four, and missed the measured coefficients by 9 to 177 μV/K. In later tests with the DFT code on ScAs and WSi₂, whose bands overlap by over 1 eV, it had the right signs, and missed their small coefficients by up to 7 μV/K. Our only test on a doped crystal whose bands overlap by over 0.1 eV in r²SCAN was Cu₃SbSe₄, which is really a semiconductor, and there it missed measured coefficients by up to 340 μV/K."}, "notes": ["BoltzTraP2 interpolated the bands from 713 k-points that symmetry leaves distinct, and misses further points near the edges by about 2 meV.", "Each mass is that of one parabolic band with as many holes and the same conductivity or Seebeck coefficient. Those are of the holes alone, and count the undoped crystal's own among them.", "The values without an axis are for grains of all orientations side by side.", "While one sign of carrier conducts, the coefficient depends on how the relaxation time changes with energy, and not on its length. The second set of values has scattering in proportion to the density of states, which in doped crystals missed measurements by more, nearly always falling short, and sometimes had the wrong sign. Among undoped semimetals it had the measured sign in CoSi, NbP, NbAs, TaAs and ScAs, but on r²SCAN's bands not in Fe₂VAl.", "Doping only moves the Fermi level in the static crystal's bands, which is crude at 10²¹ per cm³. Phonon drag and polarons are left out, and whether the crystal can be so doped or so heated isn't calculated."], "caution": "Some of these results are doubtful; see the notes after them.", "structure": {"cell": {"a": 7.189, "b": 11.316, "c": 6.558}, "sites": [["Ti", "4b", 0.25, 0.0015, 0], ["Ti", "4b", 0.25, 0.2275, 0.3481], ["Ti", "4b", 0.25, 0.6942, 0.8838], ["Ru", "4a", 0, 0, 0.3311], ["Ru", "8c", 0.04, 0.6259, 0.208], ["Ge", "4b", 0.25, 0.0363, 0.5901], ["Ge", "8c", 0.0059, 0.6673, 0.5802]], "relaxed_in": "r²SCAN", "starting_structure": "a calculated one from the Materials Project"}, "values": {"net_doping_per_cm3": [1e+18, 1e+19, 1e+20, 1e+21], "seebeck_coefficient_microvolt_per_K": {"300 K": [1, 1, 1, 2], "600 K": [-3, -3, -3, -2], "900 K": [-9, -9, -8, -8]}, "seebeck_coefficient_with_scattering_by_density_of_states_microvolt_per_K": {"300 K": [10, 10, 9, 0], "600 K": [-2, -2, -2, -10], "900 K": [-10, -10, -10, -18]}, "seebeck_coefficient_by_axis_microvolt_per_K": {"a": {"300 K": [-5, -5, -5, -1], "600 K": [-12, -12, -11, -9], "900 K": [-18, -18, -18, -17]}, "b": {"300 K": [-2, -2, -1, 1], "600 K": [-1, -1, -1, 0], "900 K": [-2, -2, -2, -3]}, "c": {"300 K": [24, 24, 23, 12], "600 K": [29, 29, 28, 18], "900 K": [23, 23, 23, 18]}}, "conductivity_over_relaxation_time_1e18_per_ohm_m_s": {"300 K": [59, 59, 59, 59], "600 K": [59, 59, 59, 59], "900 K": [60, 60, 60, 59]}, "conductivity_over_relaxation_time_by_axis_1e18_per_ohm_m_s": {"a": {"300 K": [110, 110, 110, 110], "600 K": [110, 110, 110, 110], "900 K": [120, 120, 120, 110]}, "b": {"300 K": [32, 32, 32, 32], "600 K": [33, 33, 33, 33], "900 K": [33, 33, 33, 33]}, "c": {"300 K": [32, 32, 32, 36], "600 K": [31, 31, 31, 33], "900 K": [30, 30, 30, 31]}}, "undoped_seebeck_coefficient_microvolt_per_K": {"300 K": 1, "600 K": -3, "900 K": -9}, "undoped_seebeck_coefficient_with_scattering_by_density_of_states_microvolt_per_K": {"300 K": 10, "600 K": -2, "900 K": -10}, "undoped_seebeck_coefficient_by_axis_microvolt_per_K": {"a": {"300 K": -5, "600 K": -12, "900 K": -18}, "b": {"300 K": -2, "600 K": -1, "900 K": -2}, "c": {"300 K": 24, "600 K": 29, "900 K": 23}}, "undoped_conductivity_over_relaxation_time_1e18_per_ohm_m_s": {"300 K": 59, "600 K": 59, "900 K": 60}, "undoped_conductivity_over_relaxation_time_by_axis_1e18_per_ohm_m_s": {"a": {"300 K": 110, "600 K": 110, "900 K": 120}, "b": {"300 K": 32, "600 K": 33, "900 K": 33}, "c": {"300 K": 32, "600 K": 31, "900 K": 30}}, "undoped_carriers_of_each_sign_per_cm3": {"300 K": 1.2e+21, "600 K": 1.4e+21, "900 K": 1.7e+21}, "fermi_level_below_the_valence_band_top_eV": {"300 K": [0.19, 0.19, 0.2, 0.24], "600 K": [0.19, 0.19, 0.2, 0.24], "900 K": [0.19, 0.19, 0.19, 0.23]}, "conductivity_mass_in_electron_masses": {"300 K": [1.3, 1.3, 1.4, 1.6], "600 K": [1.6, 1.6, 1.6, 1.8], "900 K": [2.0, 2.0, 2.0, 2.2]}, "seebeck_mass_in_electron_masses": {"300 K": [1.7, 1.7, 1.7, 1.5], "600 K": [1.7, 1.7, 1.7, 1.5], "900 K": [1.6, 1.6, 1.6, 1.5]}, "highest_power_factor_over_relaxation_time_1e10_W_per_m_K2_s": {"300 K": 0.017}, "doping_at_that_power_factor_per_cm3": {"300 K": 9e+20}, "seebeck_coefficient_at_that_power_factor_microvolt_per_K": {"300 K": 2}, "overlap_of_these_bands_eV": 0.49}, "ground_state": {"method": "r²SCAN", "program": "dft", "energy_above_hull_meV_per_atom": 7, "magnetic_order": "none"}, "notes_on_the_results": {"notes": ["The undoped crystal's own electrons and holes change the coefficient by 10 μV/K or more up to 10²¹ per cm³ at 300 K, up to 10²¹ at 600 K and up to 10²¹ at 900 K, and the second set's often at heavier doping and lower temperature too. Those values, of which some even have their sign reversed, hang on the overlap, and on giving electrons and holes the same relaxation time. HSE06 gives these bands no gap.", "The bands have an overlap of 0.49 eV, against an overlap of 0.46 eV without spin–orbit coupling. A narrow gap or an overlap can change much with the method, and these results with it.", "Within 0.3 eV of their top, the valence bands have maxima at a point near k = (0.58, 0, 0) (2 valleys, in one spin–orbit branch), at a point near k = (0.22, 0, 0) (2 valleys, in one spin–orbit branch, 0.04 eV lower) and at a point near k = (0.56, 0, 0) (2 valleys, in one spin–orbit branch, 0.04 eV lower). Here k is in the reciprocal axes of the conventional cell. Valleys with a barrier of under 15 meV between them count as one. Where the coupling parts the spins, a valley that is named for a point may lie beside it.", "If the real crystal has a gap, even HSE06 may leave it too narrow or closed, since the structure was relaxed without one, which can move the bonds that set it.", "The undoped values hang on the overlap, and the coefficient above all on the assumption that electrons and holes have the same relaxation time.", "The highest power factor is sought among the dopings of 10¹⁷ to 10²¹ per cm³ that give the coefficient the carriers' own sign, and leave the Fermi level within 0.5 eV of the overlap. At 600 and 900 K there is no such doping. At 300 K its coefficient is under 100 μV/K in size, so the carriers' own conduction of heat would leave a poor thermoelectric.", "The remaining notes are on the crystal's structure and ground state.", "Learned potentials relaxed some other structures of this formula and put them higher, and DFT didn't calculate them, so one may still be lower."]}, "run_times": {"this_property": ["r²SCAN+SOC single point with band energies, 7 runs (18 atoms, 240 k-points): from 88 s (bands at 33 k-points) to 3.3 min (bands at 129 k-points) on 16 vCPUs (AMD EPYC), summing to 18 min.", "BoltzTraP2, band interpolation and Boltzmann transport (18 atoms, 46 bands, 713 irreducible k-points): 33 s on 4 vCPUs (Intel Xeon).", "BoltzTraP2, band interpolation and search for valleys (18 atoms, 46 bands, 713 irreducible k-points): 16 s on 4 vCPUs (Intel Xeon).", "Together these used 4.8 vCPU-hours."]}}